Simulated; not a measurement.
{"formula": "SrIr2SnSb", "space_group": "P4/nmm", "property": "orbital make-up of the electronic states", "method": {"name": "r²SCAN, with Löwdin's projections of the states", "program": "our DFT code", "known_error": "In our tests on 61 crystals, our DFT code and VASP agreed within 0.05 eV on a centre and 1 point on a share nine times in ten, but another choice of orbitals often changes a share by 10 to 60% of itself, and typically moves a centre by 0.1 eV, or by 0.3 for an early metal's d and 0.7 for a metal's p."}, "notes": ["Our DFT code projects the states on free atoms' orbitals, made orthogonal by Löwdin's method, and our own script averages over energy, so counts and shares are approximate.", "A shell's centre is the mean energy of the middle 80% of its filled states, over all its element's atoms, and its marks are the means around their 10% and 90% points. Its count includes its share of the bonds, so a formally empty shell has one too.", "Energies are from the Fermi level, and states are counted down to −12 eV, or −17 for Sn 5s, Sn 5p, Sb 5s and Sb 5p. A shell may have gaps between its marks, so its centre is a mean and needn't be a level. Weight in a distant band can pull a mark far out, and the centre too.", "Densities of states are of both spins, and are converged to about 5%, except beside narrow peaks and in dips. Those at the Fermi level are averaged over about 0.1 eV, so beside a steep edge they take in its tail.", "The rest of the states lies in shells that aren't named, such as most elements' outer s, or in no orbital, as between the atoms. Most metals' empty p shells aren't projected on, so their neighbours' counts and shares take in part of that weight.", "The empty d shell of Sr is projected on for the shares, and not for the counts.", "The d shell of Sr is wide enough to take in part of the neighbours' states, so its weight at the Fermi level can be too high.", "These states are calculated without spin–orbit coupling, which would split Ir 5d, Sb 5p and Sn 5p."], "values": {"filled_shells": {"Ir 5d": {"electrons_per_atom": 8.3, "centre_eV": -2.76, "lower_mark_eV": -4.9, "upper_mark_eV": -1.2}, "Sn 5s": {"electrons_per_atom": 1.4, "centre_eV": -7.97, "lower_mark_eV": -10.3, "upper_mark_eV": -3.0}, "Sn 5p": {"electrons_per_atom": 2.8, "centre_eV": -3.58, "lower_mark_eV": -7.5, "upper_mark_eV": -0.5}, "Sb 5s": {"electrons_per_atom": 1.6, "centre_eV": -10.61, "lower_mark_eV": -11.5, "upper_mark_eV": -5.6}, "Sb 5p": {"electrons_per_atom": 3.5, "centre_eV": -4.43, "lower_mark_eV": -6.1, "upper_mark_eV": -1.3}}, "states_at_the_fermi_level_per_eV_per_atom": 0.57, "mean_states_per_eV_per_atom_in_ranges_from_the_fermi_level": {"−1.5 to 0 eV": 0.49, "−0.3 to 0 eV": 0.57, "0 to 0.3 eV": 0.52, "0 to 1.5 eV": 0.47}, "shares_at_the_fermi_level_percent": {"Ir 5d": 44, "Sn 5p": 19, "Sr 4d": 17, "Sb 5p": 11, "Sb 5s": 1, "Sn 5s": 1, "the rest": 7}, "states_at_the_fermi_level_per_eV_per_atom_of_its_element": {"Sr 4d": 0.47, "Ir 5d": 0.62, "Sn 5s": 0.027, "Sn 5p": 0.54, "Sb 5s": 0.03, "Sb 5p": 0.32}}, "structure": {"origin_choice": 2, "cell": {"a": 4.441, "c": 11.115}, "sites": [["Sr", "2c", 0.25, 0.25, 0.2495], ["Ir", "2a", 0.75, 0.25, 0], ["Ir", "2c", 0.25, 0.25, 0.6343], ["Sn", "2b", 0.75, 0.25, 0.5], ["Sb", "2c", 0.25, 0.25, 0.8684]], "relaxed_in": "r²SCAN", "starting_structure": "a calculated one from the Open Quantum Materials Database"}, "ground_state": {"method": "r²SCAN", "program": "our DFT code", "energy_above_hull_meV_per_atom": 17, "magnetic_order": "none"}, "notes_on_the_results": {"notes": ["Within 1.5 eV of the Fermi level the density of states, per eV and atom and averaged over about 0.1 eV, is highest (0.68) at +0.40 eV. Within 1.5 eV of the Fermi level it is lowest (0.23) at the upper end of that range."]}, "run_times": {"this_property": ["Our DFT code, r²SCAN single point with density of states, 2 runs (10 atoms, 256 k-points, 1,350-point k-mesh for the density of states): 20 to 24 s each on 16 vCPUs (AMD EPYC).", "Of these, the runs added for the analysis of the shells (methods run: r²SCAN) used 6.4 vCPU-minutes.", "Of these, the runs added for the analysis of the Fermi level (methods run: r²SCAN) used 5.3 vCPU-minutes.", "A calculation may also rest on runs that weren't added for it."]}}